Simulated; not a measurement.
{"formula": "Te6O11Cl2", "space_group": "Cmcm", "property": "electric field gradients and quadrupole couplings", "method": {"name": "r²SCAN+rVV10", "program": "dft", "known_error": "In our tests on 74 crystals, 83 quadrupole couplings of various elements lay typically 10% from the measured ones, and within 25% four times in five, though small ones can be far off."}, "notes": ["The gradients are for atoms at rest. Vzz is the tensor's principal value of largest size. A coupling is the size of eQVzz/h, for the isotope's tabulated quadrupole moment Q (Stone, IAEA, INDC(NDS)-0833, 2021). A site's number counts its element's sites in the structure's order.", "Spin–orbit coupling is left out, which can move the gradients at and beside Te. In our tests it moved some heavy elements' by next to nothing, and Bi's in Bi₂Se₃ by over half.", "The remaining notes are on the crystal's structure and ground state.", "The gap in r²SCAN+rVV10 is typically 20 to 30% too narrow, by our tests.", "With spin–orbit coupling a gap in r²SCAN+rVV10 is usually too narrow, so it needn't be nearer the real one than the gap without."], "caution": "Some of these results are doubtful; see the notes after them.", "values": {"sites": {"Te1": {"Vzz_1e21_V_per_m2": -42.6, "asymmetry": 0.0}, "Te2": {"Vzz_1e21_V_per_m2": -49.2, "asymmetry": 0.22}, "Cl": {"Vzz_1e21_V_per_m2": -4.97, "asymmetry": 0.28, "Vzz_axis": "at 86° to its shortest bond (to Te)", "isotope": "35Cl", "quadrupole_coupling_size_MHz": 9.83, "highest_NQR_line_MHz": 4.98}, "O1": {"Vzz_1e21_V_per_m2": 11.5, "asymmetry": 1.0, "isotope": "17O", "quadrupole_coupling_size_MHz": 7.09, "highest_NQR_line_MHz": 1.88}, "O2": {"Vzz_1e21_V_per_m2": 15.2, "asymmetry": 0.36, "isotope": "17O", "quadrupole_coupling_size_MHz": 9.4, "highest_NQR_line_MHz": 2.75}, "O3": {"Vzz_1e21_V_per_m2": 12.7, "asymmetry": 0.32, "isotope": "17O", "quadrupole_coupling_size_MHz": 7.86, "highest_NQR_line_MHz": 2.31}, "O4": {"Vzz_1e21_V_per_m2": 10.3, "asymmetry": 0.46, "isotope": "17O", "quadrupole_coupling_size_MHz": 6.38, "highest_NQR_line_MHz": 1.84}}}, "structure": {"cell": {"a": 11.728, "b": 6.833, "c": 15.199}, "sites": [["Te", "8f", 0, 0.0804, 0.139], ["Te", "16h", 0.1573, 0.3679, 0.5882], ["Cl", "8g", 0.1649, 0.3038, 0.25], ["O", "4c", 0, 0.9371, 0.25], ["O", "8f", 0, 0.4214, 0.6152], ["O", "16h", 0.1203, 0.0765, 0.5936], ["O", "16h", 0.1517, 0.3351, 0.0366]], "relaxed_in": "r²SCAN+rVV10", "starting_structure": "a measured one from the Crystallography Open Database"}, "ground_state": {"method": "r²SCAN+rVV10", "program": "dft", "energy_above_hull_meV_per_atom": 0, "magnetic_order": "none"}, "notes_on_the_results": {"notes": ["By Löwdin's projections, Cl's p orbital along the axis of Vzz holds 1.93 electrons, and the two across it 1.84 each on average. These counts move charge from anions to cations, so they compare only between sites with like neighbours, and to about 0.03 electron. In our tests an imbalance of under 0.2 electron followed the gradient poorly.", "Where the asymmetry is near 1, Vzz's sign and axis say little.", "The remaining notes are on the crystal's structure and ground state.", "The crystal's relaxation began in space group P2_1/m with 38 atoms in the primitive cell, and ended within 0.03 Å of the higher symmetry of space group Cmcm.", "The ground state's band edges weren't searched for again with spin–orbit coupling, so its gap with that may be too wide."]}, "run_times": {"this_property": ["r²SCAN+rVV10 single point with electric field gradients (38 atoms, 64 k-points): 31 s on 16 vCPUs (AMD EPYC).", "r²SCAN+rVV10 single point (38 atoms, 64 k-points): 47 s on 16 vCPUs (AMD EPYC).", "Together these used 21 vCPU-minutes."]}}